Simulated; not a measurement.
{"formula": "Al6Ge5", "space_group": "R-3c", "property": "point defect", "of": {"defect": "C on Ge's site", "site": ["Ge", "12c", 0, 0, 0.1435]}, "method": {"name": "r²SCAN supercell at one k-point, searched from several starting structures in PBEsol, corrected for its size, and set against HSE06's band edges", "program": "VASP 6.6.1, with our DFT code for the band edges and the permittivity, and pydefect 0.10.1 for the correction", "known_error": "This sort of defect wasn't checked systematically, but donors' levels deeper than 0.1 eV were 0.4 eV from measured ones on average, and anion vacancies' 0.6 eV; formation energies were 0.5 eV off for Schottky and Frenkel pairs, nearly all in halides, and a like calculation of neutral oxygen vacancies was 0.8 eV off."}, "caution": "Some of these results are doubtful; see the notes after them.", "values": {"host_band_gap_eV": 0.83, "stable_charges": [0], "transition_levels": [], "formation_energy_with_fermi_level_at_valence_band_top_eV": {"0": 1.9, "-1": 2.81, "-2": 3.81}, "formation_energy_with_fermi_level_in_mid_gap_eV": 1.9, "growth_for_these_energies": {"favours_the_defect": "most", "chemical_potentials_from_elements_at_0_K_eV": {"C": -0.51, "Ge": 0.0}, "in_equilibrium_with": ["the phases into which the crystal would decompose, in its place", "elemental Ge", "solid Al₄C₃ from the Materials Project"]}}, "structure": {"cell": {"a": 11.456, "c": 11.665}, "sites": [["Al", "36f", 0.0763, 0.2388, 0.4091], ["Ge", "12c", 0, 0, 0.1435], ["Ge", "18e", 0.3498, 0, 0.25]], "relaxed_in": "r²SCAN", "starting_structure": "a calculated one from the Materials Project"}, "ground_state": {"method": "r²SCAN", "program": "our DFT code", "energy_above_hull_meV_per_atom": 47, "magnetic_order": "none"}, "notes_on_the_results": {"notes": ["Charges from +2 to −2 were calculated, in a supercell of 66 atoms whose images lie 11.5 Å apart. There, at one mean-value k-point, away from Γ, VASP relaxed 14 defect structures with PBEsol, and then, with r²SCAN, the best at each charge that the defect held. A relaxation stops, often at its first step in the second functional, once it is predicted to gain under 4 meV more in the first or 8 meV in the second, and that gain is counted. One that runs out of steps may have up to 50 meV left. The size correction (after Kumagai and Oba) uses a static permittivity of 32 to 49 by axis. Of two sites it is on the one that is lowest at a charge of 0, by 0.24 eV in PBEsol. Its other charges were started only there, and on another site its levels may differ.", "Aligned by the mean electrostatic potential, HSE06's valence-band top lies 0.13 eV below r²SCAN's, and its conduction-band bottom 0.03 eV above r²SCAN's, whose gap is 0.67 eV with the supercell's settings. Unless it is said below, a deep level stays put while those edges move, so its depth changes by that edge's shift.", "The defect is neutral at every Fermi level, with no level in the gap. No negative state was found to be stable in the gap (though the crossing (0/−1) lies only 0.08 eV inside the conduction band).", "At a charge of 0, it has 3 Al at 2.04 Å and 1 Ge at 2.07 Å, where Ge had 1 Ge at 2.48 Å and 3 Al at 2.50 Å.", "These energies put the crystal 47 meV per atom above its competing phases of other formulas, so it is taken as level with them, which narrows the chemical potentials' range or fixes them.", "At a charge of −1 and −2, where it isn't stable, the last carriers may be the band's own, which only so small a cell holds near the defect. An electron that might trap itself beside it wasn't sought. Only the nearest neighbours are listed, so longer bonds may be left out.", "The remaining notes are on the crystal's structure and ground state.", "At its size, the gap in r²SCAN is typically 20 to 40% too narrow, by our tests, and can be under half the real one."]}, "run_times": {"this_property": ["Our DFT code, r²SCAN single point (22 atoms, 3×3×3 k-mesh): 7 s on 4 vCPUs (AMD EPYC).", "Our DFT code, HSE06 single point with band energies (22 atoms, 54 k-points, bands at 6 k-points): 5.0 min on 16 vCPUs (AMD EPYC).", "Our DFT code, r²SCAN single point with band energies (22 atoms, 54 k-points, bands at 4 k-points): 11 s on 4 vCPUs (AMD EPYC).", "Our DFT code, r²SCAN DFPT Γ-point phonons, permittivity and Born charges with their ground state (22 atoms, 54 k-points, 250-point k-mesh for the density and further k-points of its own for the field's response): 2.5 min on 16 vCPUs (AMD EPYC).", "pydefect, finite-size charge corrections, 14 runs: 2 to 4 s each on 4 vCPUs (AMD EPYC), summing to 33 s.", "Its runs, timed or not, include those on the perfect crystal, and any on an element, but not those behind its hull of competing phases."]}}